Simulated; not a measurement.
{"formula": "Ti2Mn", "space_group": "I4/mmm", "property": "plasma frequency and Fermi velocity", "method": {"name": "r²SCAN", "program": "The DFT code and BoltzTraP2 26.3.1", "known_error": "In our tests on 28 metals, its plasma frequencies missed the measured ones by 13% in the median and were mostly too high, most of all in the magnets Fe and FeSn, at 1.7 and 2.6 times the measured."}, "notes": ["BoltzTraP2 interpolated the bands from 387 irreducible k-points. The sums over the Fermi surface are at 300 K, without spin–orbit coupling. The plasma frequency is Drude's, unscreened. All electrons are taken to have one mean free path λ, which isn't calculated. Correlations that make electrons heavier are left out.", "These are the figures of the magnetic order that is given, and can change much with that order."], "caution": "The crystal's structure or ground state is in some doubt; see the notes after the results.", "structure": {"cell": {"a": 3.016, "c": 9.712}, "sites": [["Ti", "4e", 0, 0, 0.3549], ["Mn", "2a", 0, 0, 0]], "relaxed_in": "r²SCAN", "starting_structure": "a calculated one, made by putting other elements into a structure from the Materials Project or the Crystallography Open Database and relaxing it with the learned potential PET-OMat"}, "values": {"plasma_frequency_eV": 3.59, "rms_fermi_velocity_1e5_m_per_s": 3.25, "resistivity_times_mean_free_path_1e-16_ohm_m2": 14.0, "lowest_plasma_frequency_eV": 3.34, "highest_plasma_frequency_eV": 3.71, "resistivity_times_mean_free_path_along_best_axis_1e-16_ohm_m2": 13.2, "resistivity_times_mean_free_path_along_worst_axis_1e-16_ohm_m2": 15.7, "spin_polarisation_of_current_percent": 50}, "ground_state": {"method": "r²SCAN", "program": "dft", "energy_above_hull_meV_per_atom": 25, "magnetic_order": "ferrimagnetic"}, "notes_on_the_results": {"notes": ["The plasma frequency is 3.71 eV in the ab plane and 3.34 along c, with a root mean square of 3.59.", "The resistivity times λ is 13.2 × 10⁻¹⁶ Ω m² in the ab plane and 15.7 along c, with a harmonic mean of 14.0.", "The mean plasma frequency is 3.11 eV for the majority spin and 1.79 eV for the minority spin, which add in squares. In these sums the two spins have 0.54 and 0.15 states per eV and atom, with root-mean-square velocities of 3.18 and 3.46 × 10⁵ m/s. With one relaxation time, the current's spin polarisation is 50%, in favour of the majority spin.", "The remaining notes are on the crystal's structure and ground state.", "Another structure of this formula, one from OQMD in space group Cmcm, lies 5 meV per atom below the crystal.", "DFT often gives a metal weak moments that the real one lacks, so this one's may not be real.", "Against the structure on which the magnetic orders were first compared, the lowest one's relaxation strains the crystal by up to 1.5%."]}, "run_times": {"this_property": ["r²SCAN single point with band energies (3 atoms, 6,561 k-points, bands at 161 k-points, spin-polarised): 27 s on 4 vCPUs (AMD EPYC).", "r²SCAN single point with band energies, 2 runs (3 atoms, 6,561 k-points, spin-polarised): 12 s (bands at 387 k-points) and 13 s (bands at 320 k-points) on 16 vCPUs (AMD EPYC).", "BoltzTraP2, band interpolation and Boltzmann transport, 2 runs (3 atoms, 7 bands): 8 s (161 irreducible k-points) and 9 s (387 irreducible k-points) on 4 vCPUs (Intel Xeon).", "Together these used 9.6 vCPU-minutes."]}}